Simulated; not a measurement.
{"material": "amorphous SiO₂/largely crystalline HfO₂ with an oxide layer of 50% Dy and 50% Zr, at 3.6×10¹⁴ cations/cm²", "family": "thinner and thicker dipole layers between amorphous silica and largely crystalline hafnia", "design": {"dopant": "Dy", "codopant": "Zr", "share": 50, "cations": 4}, "added_cations_1e14_per_cm2": {"Dy": 1.81, "Zr": 1.81}, "method": "Learned potentials made this structure. NEP89 quenched the two films, and PET-MAD relaxed them, and then, with every mass set to 25 u, melted the middle of the stack at 5000 K, held it at 3200 K for 4.5 ps, cooled it to 1400 K in 9 ps and then to 100 K, and relaxed it. r²SCAN in our DFT code at 500 eV (PAW, Γ point, dipole correction) then relaxed it for up to 12 steps, towards 0.12 eV/Å. Atoms tagged 0 stayed where the potentials put them, and those tagged 2 moved as one body. The undoped stacks' and crystalline oxides' values were calculated beforehand in our DFT code, with the same PAW files. A threshold shift is the vacuum step of a blank, which is the same stack with a layer of HfO₂, less this stack's. The learned potential is poor for open 4f shells, so it melted Y in place of Dy, and only the DFT relaxation tells the two apart. There Dy is trivalent, with its 4f electrons held in the core, so their levels are left out of the gap. The blank's layer has as many cations as this one. What HSE06 adds to the blank is taken from a blank with eight. No cell was tested for whether bonds still join the silica to the hafnia.", "check_against_measurements": "At this dose the method failed its check. With La, Al and Y, mean shifts from the blank were 0.165 V off, where predicting no shift gives 0.166, though the three came out in the measured order. From the stack with no layer, which wasn't the check's zero, they were 0.05 V off. The measured values were interpolated or scaled from other doses, and the other elements and quantities are unchecked at this one. Measured with Dy alone, in other stacks: about −0.25 V from a 1 nm cap, of which an unknown share reached the interface (Van Elshocht et al., Journal of Vacuum Science and Technology B 27, 209, 2009). No measured shift was compared for Zr.", "limits": "There is no silicon channel, gate metal or fixed charge, and the layer was put at the interface by hand. The potentials have no explicit long-range electrostatics. PET-MAD's energies favour large dipoles more than r²SCAN's do, so it probably exaggerates differences between layers. The slab's free faces can set its gap. The melt's height is fixed by an assumed volume for each oxide, which the added thickness mostly repeats.", "note": "This is one small glass. Its step scatters from glass to glass by 0.6 to 1.2 V, depending on the layer, so only the mean of many is a prediction. A state's shares are as our DFT code divides it among the atoms, and another division would give other shares.", "caution": "Some of these results are doubtful; see the notes after them.", "zero_of_the_shifts": "The blank only adds HfO₂ to HfO₂, which should shift nothing, yet its vacuum step lies 0.21 ± 0.05 V from that of the stack with no layer, for an unknown cause. So the zero of these shifts is unsure by about that much, and those from the blank were mostly more negative than the measured ones. This layer's mean shift is negative from the blank and positive from the stack with no layer, so the calculation doesn't show which way it moves a threshold.", "threshold_shift_of_all_cells_V": {"mean": -0.064, "standard_error": 0.065, "cells": 128, "mean_from_the_stack_with_no_layer": 0.15}, "r2SCAN": {"vacuum_step_hafnia_less_silica_eV": -0.474, "slab_gap_eV": 2.514, "highest_filled_state_shares": {"O": 0.93, "Si": 0.07, "Hf": 0.0, "Zr": 0.0, "Dy": 0.0}, "lowest_empty_state_shares": {"O": 0.54, "Si": 0.45, "Hf": 0.0, "Zr": 0.0, "Dy": 0.0}, "threshold_shift_V": -0.333, "largest_force_left_eV_per_angstrom": 0.311, "dopants": {"Dy": {"effective_coordination_number": 5.49, "oxygen_bond_angstrom": 2.279, "share_of_its_oxygens_on_Si": 0.25, "share_of_its_oxygens_on_Hf": 0.75}, "Zr": {"effective_coordination_number": 4.26, "oxygen_bond_angstrom": 2.023, "share_of_its_oxygens_on_Si": 0.4, "share_of_its_oxygens_on_Hf": 0.7}}, "Si_O_Si_bridges": 44, "oxygens_on_one_Si": 7, "O_O_bonds": 0}, "HSE06_on_that_structure": {"vacuum_step_hafnia_less_silica_eV": -0.537, "slab_gap_eV": 3.605}, "structure_from_the_learned_potentials": {"cell_angstrom": [10.5, 10.5, 28.0], "elements": "O Si Si O O Si Si O O Si O O Si O O O O O Si O O O O O O O O O Si O O Si O O O Si Si O O O Si O O O Si O O Si O O Si Si Si O Si O O O O Si O O Si Si Si O Si Si O O O O Hf Hf O Hf Hf O O O Hf Hf O O O O O O O O O O Hf O O O Hf Hf Hf O O O O O O Hf O Hf O O O O O O O O O Hf Hf Hf O O O Hf O O O Hf O O Hf Hf Hf O O Hf O O Hf O O Hf O Hf Zr O O Dy O O O Zr Dy O O", "tags": "10001011111010010011000010101010111011110000100001011100011010100010011012111211221212221212222112122111222112121122222121111112121121222211112211111111111", "positions_angstrom": [[10.487, 10.451, 10.264], [2.773, 7.508, 6.287], [5.548, 6.995, 7.091], [3.584, 1.217, 8.032], [2.789, 1.223, 10.534], [3.217, 6.475, 8.798], [8.726, 6.074, 13.154], [2.862, 4.246, 14.262], [4.689, 10.042, 9.862], [5.424, 9.135, 11.06], [7.706, 2.668, 9.306], [2.497, 7.604, 7.887], [2.324, 2.067, 11.825], [8.548, 8.969, 6.129], [0.393, 4.509, 6.866], [0.77, 9.836, 12.743], [6.854, 7.806, 7.603], [10.115, 5.268, 9.229], [4.074, 0.997, 9.565], [6.45, 8.071, 10.628], [9.142, 8.653, 8.7], [6.147, 5.694, 6.33], [2.276, 0.732, 5.9], [8.913, 0.657, 7.666], [2.843, 3.62, 11.73], [10.33, 0.14, 5.522], [0.682, 1.854, 11.92], [8.212, 4.478, 7.573], [10.445, 0.374, 11.867], [4.796, 1.503, 5.75], [7.746, 4.781, 12.936], [2.027, 4.667, 6.82], [2.936, 6.744, 10.355], [8.875, 0.356, 12.334], [5.149, 2.133, 10.011], [0.05, 9.358, 9.12], [6.187, 3.276, 9.552], [2.891, 1.563, 13.264], [6.081, 10.354, 12.14], [4.142, 8.56, 11.978], [6.69, 4.342, 7.03], [7.545, 0.778, 5.406], [4.416, 7.71, 6.135], [2.776, 3.269, 6.41], [7.418, 0.715, 11.687], [5.593, 3.934, 8.173], [2.401, 5.958, 5.852], [9.656, 5.201, 7.681], [9.346, 6.672, 7.07], [7.185, 2.261, 12.137], [8.824, 0.057, 6.134], [3.74, 4.377, 12.916], [10.223, 6.527, 10.27], [0.503, 7.858, 9.906], [1.202, 10.078, 6.227], [2.55, 5.073, 8.308], [4.798, 6.534, 8.452], [9.57, 6.272, 11.661], [4.073, 5.904, 12.513], [6.364, 1.635, 6.163], [6.338, 4.333, 10.756], [6.475, 1.238, 7.745], [6.642, 3.8, 12.272], [3.366, 1.736, 6.517], [7.773, 1.135, 8.729], [0.888, 9.844, 7.818], [3.266, 7.176, 11.912], [8.456, 7.984, 7.395], [6.737, 3.186, 5.918], [1.901, 7.322, 12.769], [7.622, 0.315, 10.097], [1.851, 8.677, 5.634], [3.039, 5.777, 17.18], [4.709, 1.992, 22.168], [0.843, 1.408, 17.73], [8.122, 3.181, 18.422], [1.085, 8.167, 18.392], [2.958, 0.844, 22.592], [3.04, 1.394, 15.761], [8.249, 9.642, 16.953], [2.956, 9.91, 21.065], [6.461, 9.908, 21.063], [1.442, 4.054, 16.621], [4.708, 3.245, 20.586], [9.86, 7.034, 18.271], [6.461, 8.536, 22.533], [9.959, 8.535, 22.544], [8.219, 8.497, 20.582], [2.958, 9.271, 14.68], [2.956, 6.097, 22.594], [6.502, 10.088, 15.132], [4.709, 0.521, 20.777], [9.956, 4.655, 21.069], [8.208, 5.773, 20.774], [6.459, 0.844, 22.591], [2.897, 9.574, 19.005], [8.255, 8.293, 18.474], [4.708, 7.243, 22.165], [1.355, 3.16, 18.491], [1.2, 8.497, 20.582], [8.211, 3.247, 20.584], [9.96, 9.545, 18.923], [6.474, 9.652, 18.887], [4.602, 9.931, 17.116], [1.207, 0.524, 20.776], [2.955, 4.656, 21.072], [4.707, 5.77, 20.778], [2.749, 0.343, 17.45], [6.443, 4.448, 18.908], [6.46, 3.285, 22.539], [6.519, 1.888, 18.834], [8.21, 0.524, 20.773], [4.693, 7.029, 16.842], [2.914, 7.142, 18.652], [1.207, 3.246, 20.589], [2.954, 8.536, 22.533], [6.458, 6.095, 22.592], [8.21, 1.991, 22.167], [6.458, 4.657, 21.068], [7.92, 8.658, 15.042], [4.709, 8.496, 20.582], [2.912, 4.51, 18.854], [1.221, 9.547, 16.89], [6.564, 0.494, 17.251], [10.007, 4.04, 18.799], [8.494, 1.617, 17.204], [0.127, 1.553, 15.116], [8.21, 7.243, 22.164], [7.907, 7.428, 13.47], [9.954, 3.283, 22.543], [10.018, 0.328, 16.574], [4.876, 3.013, 18.304], [1.205, 7.244, 22.166], [3.154, 1.956, 18.591], [9.955, 6.091, 22.594], [9.958, 9.905, 21.067], [9.958, 0.84, 22.594], [1.206, 5.772, 20.778], [4.692, 8.356, 18.447], [5.235, 3.701, 13.087], [8.023, 4.538, 16.915], [6.384, 5.784, 17.259], [2.958, 3.286, 22.544], [1.207, 1.99, 22.171], [1.808, 2.608, 14.939], [4.741, 4.548, 16.94], [6.48, 7.142, 18.722], [9.976, 5.609, 16.485], [7.774, 7.167, 16.421], [5.388, 1.95, 16.63], [9.803, 5.85, 14.329], [1.263, 8.586, 14.197], [4.453, 0.215, 14.393], [9.846, 9.225, 15.043], [1.397, 6.85, 16.562]]}, "structure_after_r2SCAN": {"cell_angstrom": [10.5, 10.5, 28.0], "elements": "O Si Si O O Si Si O O Si O O Si O O O O O Si O O O O O O O O O Si O O Si O O O Si Si O O O Si O O O Si O O Si O O Si Si Si O Si O O O O Si O O Si Si Si O Si Si O O O O Hf Hf O Hf Hf O O O Hf Hf O O O O O O O O O O Hf O O O Hf Hf Hf O O O O O O Hf O Hf O O O O O O O O O Hf Hf Hf O O O Hf O O O Hf O O Hf Hf Hf O O Hf O O Hf O O Hf O Hf Zr O O Dy O O O Zr Dy O O", "tags": "10001011111010010011000010101010111011110000100001011100011010100010011012111211221212221212222112122111222112121122222121111112121121222211112211111111111", "positions_angstrom": [[10.526, 10.522, 10.202], [2.773, 7.508, 6.287], [5.548, 6.995, 7.091], [3.584, 1.217, 8.032], [2.765, 1.23, 10.436], [3.217, 6.475, 8.798], [9.022, 5.589, 13.022], [3.068, 4.117, 14.472], [4.679, 9.984, 9.856], [5.497, 9.016, 10.972], [7.702, 2.656, 9.317], [2.497, 7.604, 7.887], [2.47, 1.979, 11.812], [8.548, 8.969, 6.129], [0.393, 4.509, 6.866], [0.927, 9.697, 12.514], [6.854, 7.806, 7.603], [10.115, 5.268, 9.229], [4.086, 0.938, 9.538], [6.551, 8.036, 10.455], [9.142, 8.653, 8.7], [6.147, 5.694, 6.33], [2.276, 0.732, 5.9], [8.913, 0.657, 7.666], [2.917, 3.547, 11.894], [10.33, 0.14, 5.522], [0.83, 1.775, 12.088], [8.212, 4.478, 7.573], [10.542, 0.316, 11.831], [4.796, 1.503, 5.75], [8.009, 4.353, 12.749], [2.027, 4.667, 6.82], [2.92, 6.634, 10.377], [8.972, 0.288, 12.289], [5.155, 2.068, 9.988], [0.05, 9.358, 9.12], [6.165, 3.236, 9.541], [3.201, 1.349, 13.111], [6.166, 10.182, 12.091], [4.259, 8.399, 11.902], [6.69, 4.342, 7.03], [7.545, 0.778, 5.406], [4.416, 7.71, 6.135], [2.776, 3.269, 6.41], [7.491, 0.547, 11.646], [5.593, 3.934, 8.173], [2.401, 5.958, 5.852], [9.656, 5.201, 7.681], [9.346, 6.672, 7.07], [7.106, 2.043, 12.093], [8.824, 0.057, 6.134], [3.855, 4.28, 13.069], [10.396, 6.472, 10.268], [0.529, 7.879, 9.915], [1.202, 10.078, 6.227], [2.55, 5.073, 8.308], [4.798, 6.534, 8.452], [9.976, 5.986, 11.679], [4.167, 5.776, 12.546], [6.364, 1.635, 6.163], [6.278, 4.235, 10.79], [6.475, 1.238, 7.745], [6.69, 3.603, 12.238], [3.366, 1.736, 6.517], [7.773, 1.135, 8.729], [0.888, 9.844, 7.818], [3.372, 7.041, 11.923], [8.456, 7.984, 7.395], [6.737, 3.186, 5.918], [2.08, 7.243, 12.869], [7.67, 0.248, 10.048], [1.851, 8.677, 5.634], [3.265, 4.936, 16.659], [4.91, 1.14, 21.758], [1.073, 0.467, 17.57], [8.303, 2.405, 18.046], [1.372, 7.313, 18.01], [3.159, -0.009, 22.182], [3.235, 1.284, 15.73], [8.383, 8.849, 16.691], [3.157, 9.057, 20.655], [6.663, 9.056, 20.653], [1.371, 3.28, 16.328], [4.91, 2.393, 20.176], [10.056, 6.233, 18.044], [6.662, 7.683, 22.123], [10.16, 7.682, 22.134], [8.421, 7.645, 20.172], [3.178, 9.441, 14.75], [3.158, 5.244, 22.184], [6.727, 9.486, 14.836], [4.91, -0.332, 20.368], [10.158, 3.802, 20.659], [8.41, 4.921, 20.364], [6.661, -0.009, 22.181], [3.023, 8.751, 18.516], [8.417, 7.415, 18.117], [4.91, 6.39, 21.755], [1.592, 2.268, 18.129], [1.402, 7.644, 20.172], [8.412, 2.395, 20.175], [10.175, 8.783, 18.45], [6.692, 8.802, 18.551], [4.875, 9.188, 16.848], [1.409, -0.328, 20.366], [3.156, 3.804, 20.662], [4.908, 4.918, 20.369], [2.974, -0.478, 16.874], [6.622, 3.635, 18.516], [6.661, 2.432, 22.13], [6.657, 1.098, 18.428], [8.412, -0.329, 20.363], [4.901, 6.239, 16.39], [3.197, 6.275, 18.255], [1.409, 2.393, 20.179], [3.156, 7.684, 22.123], [6.66, 5.243, 22.182], [8.412, 1.138, 21.757], [6.66, 3.804, 20.658], [8.06, 8.017, 14.779], [4.911, 7.643, 20.172], [3.161, 3.618, 18.379], [1.424, 8.657, 16.401], [6.769, -0.321, 16.956], [10.193, 3.205, 18.443], [8.707, 0.836, 16.876], [0.607, 0.572, 14.988], [8.411, 6.39, 21.754], [8.105, 6.894, 13.185], [10.156, 2.43, 22.133], [10.175, -0.538, 16.517], [5.005, 2.21, 17.9], [1.406, 6.391, 21.756], [3.404, 1.046, 18.244], [10.157, 5.239, 22.184], [10.16, 9.052, 20.657], [10.16, -0.013, 22.184], [1.407, 4.919, 20.368], [4.872, 7.52, 18.052], [5.366, 3.616, 13.191], [8.2, 3.735, 16.533], [6.575, 4.972, 16.862], [3.16, 2.433, 22.134], [1.409, 1.137, 21.761], [1.875, 2.071, 14.7], [4.993, 3.723, 16.526], [6.638, 6.296, 18.355], [10.163, 4.835, 16.308], [7.974, 6.424, 16.11], [5.674, 1.162, 16.122], [10.008, 5.205, 14.196], [1.463, 8.661, 14.12], [4.897, 0.217, 14.265], [9.944, 8.667, 14.74], [1.566, 6.016, 16.373]]}, "notes_on_the_results": {"known_limit": "Where our DFT code holds a lanthanide's 4f shell in the core, it uses pslibrary's PAW files with an added f projector. That projector was set by agreement with VASP, so a repeat in VASP isn't wholly independent. "}, "run_times": ["melt and quench of 2 cells with the learned potential PET-MAD, 64 runs (155 atoms): 1,913 to 5,503 s each on 4 vCPUs (AMD EPYC, Intel Xeon).", "r²SCAN relaxation in our DFT code, 128 runs (155 atoms): 96 to 713 s each on 16 vCPUs (AMD EPYC, Intel Xeon).", "HSE06 single point in our DFT code, 4 runs (155 atoms): 552 to 812 s each on 16 vCPUs (AMD EPYC)."]}